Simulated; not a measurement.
{"stack_from_the_bottom_up": "RuAl(110) | 6 atomic planes of TiN(001) | RuAl(110)", "subject": "The electrical resistance and the adhesion of a thin crystalline layer between two conductors, as at the floor of a via in a chip's wiring.", "series": ["Conductors on both sides of 6 atomic planes of TiN(001) (what changes is the conductor, and with it the match of the lattices)", "Films of TiN(001) between two crystals of RuAl(110) (what changes is the film's thickness)"], "method": {"structure": "Plane-wave PAW r²SCAN in our DFT code, at 0 K, with a smooth cutoff centred on 510 eV and no spin–orbit coupling. The slab has 260 atoms and 89 Å², with vacuum beyond it and a dipole correction. Its crystals share one plane lattice, at which each bulk was relaxed along the normal. Each lead's outer planes keep that bulk's spacing, and the upper ones move as one block. The rest was relaxed with 10 k-points in the plane and 0.2 eV of Gaussian smearing, without spin.", "search": "The learned potentials PET-MAD-XS and PET-MAD proposed forms, in 360 relaxations and short anneals. Those varied each crystal's translation and twin, and the number of each lead's atoms at its face (by whole formula units), which come from or go to its bulk. 2 of 2 independent searches ended within 0.01 J/m² of PET-MAD's lowest. r²SCAN relaxed 7 forms, and the lowest that kept both leads' crystals whole is given, whose start PET-MAD had put 0.01 J/m² over its own. The faces, their terminations and orientation, and the repeat were chosen, and not searched. The interfaces were kept sharp, so mixing and reaction weren't tried.", "resistance": "Landauer transmission at zero bias between two semi-infinite perfect crystals, from plane-wave PAW DFT in our DFT code, in r²SCAN, PBEsol and LAK (the meta-GGA of Lebeda, Aschebrock and Kümmel), all on one structure. The junction's potential comes from a slab of 400 atoms, with about 15 Å or more of each crystal, k-points that span 38 Å or more, a Gaussian smearing of 0.1 eV and no search for lower electronic states. Each crystal's potential comes from a bulk run of its own. The plane waves fade out smoothly around 510 eV in r²SCAN, 480 eV in PBEsol and 570 eV in LAK. The conductance per area, G, is averaged over the electrons' energies at 300 K, with the atoms at rest, and is summed over 68 inequivalent k-points in r²SCAN, on a fixed mesh of 22×6. With G₁ and G₂ the perfect crystals' ballistic conductances, the specific resistance is 1/G − (1/G₁ + 1/G₂)/2, a formula that takes the arriving electrons' directions to be randomised. 1 fΩ m² is 10⁻¹⁵ Ω m².", "adhesion": "The work of adhesion parts two materials. A bare lead is left with a perfect, pure face, for which any atoms come from or go to its bulk, and a film stays on its other side. The stack has the same layers from both ends, so only its upper side was parted. Each half keeps the stack's plane lattice, and was shaken and relaxed by r²SCAN, with no search for reconstructions. The energies are single points with 20 k-points and 0.15 eV of smearing, extrapolated to none, each with a search for lower electronic states, which tries other magnetic orders in r²SCAN only. PBEsol and RPBE use r²SCAN's structures, scaled evenly to their own mean volume of the two leads."}, "checks_and_errors": {"resistance": "This method missed its lab check. On sharp joins of 27 pairs of elemental metals, the main method differed from the resistances measured in cold, mostly sputtered multilayers by a factor of 1.8 on average, with 16 too high, and several off by over threefold. A magnet counted by a quarter of the sum of its two spins' resistances. Without the 4 pairs that mix most in those samples the mean factor was 1.6. Where two pairs' measurements differ by over 75%, it ordered them rightly 83% of the time. Through a layer of h-BN it was many orders of magnitude under the one measurement, whose transferred sheet may not have been in clean contact. We found no usable measurement for a conducting liner, a residue or a compound's join. As a second code, SIESTA with TBtrans repeated 88 of our smaller junctions in PBEsol, on the same structures and by the same formula. Of those, 53 had a liner or residue, and 81 were drawn at random. It gave no result on 2 more. It hadn't finished 2 more. Our DFT code's whole resistance differed from SIESTA's by a median 1.9%, and by at most 17%.", "adhesion": "Works of adhesion missed our lab check, on 12 similar pairs, nearly all with Cu. Clean cells at 0 K differed from the measurements, most of which were made hot, by 99% of their size on average (10 too high).", "our_tests_of_these_stacks": "In 12 stacks, longer leads with refined k-points moved the resistance by under 4%, but by 9% through graphene. In eight, denser k-points moved the work by under 1%. Relaxing 4 Å more of each lead moved the work by up to 3%, and the resistance by up to 4% in six joins and by 5, 9 and 21% through three crystalline films. In 11 such stacks drawn at random, a search of twice the effort from another seed found a form over 0.01 J/m² lower once, by 0.08 J/m². The match matters more: Mo(001) | TiN(001) | Mo(001) had about three times the resistance and twice the adhesion with Mo[100] along TiN[110], atom for atom, as with their cube axes aligned, at 8:9 cells. ", "limits": "The film has no vacancies or grain boundaries, and its atoms are at rest, so it lacks a real film's own resistivity, and its resistance needn't rise with its thickness. A real liner is often amorphous, off its formula or oxidised. A small repeat has no widely spaced misfit dislocations, and fixes the crystals' orientation and strain."}, "layers_in_r²SCAN": {"lower RuAl": {"crystal": "CsCl type", "surface_cells": 7, "principal_strains_in_the_plane_percent": [0.4, 0.1], "strain_along_the_normal_percent": -0.2}, "TiN": {"crystal": "rock salt", "surface_cells": 10, "principal_strains_in_the_plane_percent": [-0.2, -0.9], "height_from_its_lowest_atom_to_its_highest_A": 11.6, "mean_and_largest_distance_of_an_atom_from_its_crystal's_site_A": [0.06, 0.5], "least_angle_between_its_closest_rows_of_metal_atoms_and_those_of_the_crystal_below_deg": 9}, "upper RuAl": {"crystal": "CsCl type", "surface_cells": 7, "principal_strains_in_the_plane_percent": [0.4, 0.1], "strain_along_the_normal_percent": -0.2, "least_angle_between_its_closest_rows_of_metal_atoms_and_those_of_the_crystal_below_deg": 9}, "atoms_added_to_the_lower_and_the_upper_lead's_perfect_face": [0, 0]}, "resistance": {"by_method": {"r²SCAN": {"specific_resistance_fOhm_m2": 4.55, "conductance_per_fOhm_m2": 0.1894, "perfect_crystal's_ballistic_conductance_per_fOhm_m2": 1.37, "percent_of_channels_reflected": 86.1, "change_in_the_resistance_on_every_other_k_point_percent": -2.3}, "PBEsol": {"specific_resistance_fOhm_m2": 4.19, "conductance_per_fOhm_m2": 0.2031, "perfect_crystal's_ballistic_conductance_per_fOhm_m2": 1.37, "percent_of_channels_reflected": 85.1, "change_in_the_resistance_on_every_other_k_point_percent": -1.5}, "LAK": {"specific_resistance_fOhm_m2": 4.73, "conductance_per_fOhm_m2": 0.1827, "perfect_crystal's_ballistic_conductance_per_fOhm_m2": 1.35, "percent_of_channels_reflected": 86.5, "change_in_the_resistance_on_every_other_k_point_percent": -0.7}}, "range_across_methods_as_percent_of_their_mean": 12.0, "what_it_adds_to_a_via_of_10_by_10_nm_in_r²SCAN_ohm": 45.5}, "adhesion": {"TiN | upper RuAl": {"work_of_adhesion_J_m2": {"r²SCAN": 2.22, "PBEsol": 2.25, "RPBE": 1.56}, "work_functions_of_the_parted_faces_in_r²SCAN_eV": {"lower half": 2.75, "upper half": 4.77}}}, "other_low_forms": [{"r²SCAN_energy_over_the_given_form_J_m2": 0.012, "r²SCAN_specific_resistance_fOhm_m2": 4.37}], "with_copper_for_comparison": {"Cu(111) | 6 atomic planes of TiN(001) | Cu(111)": {"specific_resistance_fOhm_m2": {"r²SCAN": 2.37, "PBEsol": 2.34, "LAK": 2.36}, "work_of_adhesion_J_m2": {"r²SCAN": 1.31, "PBEsol": 1.42, "RPBE": 0.71}}}, "bonds_and_charges_in_r²SCAN": {"lower RuAl | TiN": {"spacing_of_the_two_first_layers_A": 2.42, "their_ranges_of_heights_A": [0.71, 0.68], "pairs_of_the_two_materials": {"Al-N": {"shortest_A": 2.42}, "Al-Ti": {"shortest_A": 2.78, "within_3.19_A": {"per_nm2": 12.4, "mean_A": 2.96}}, "Ru-N": {"shortest_A": 2.11, "within_2.59_A": {"per_nm2": 4.5, "mean_A": 2.16}}, "Ru-Ti": {"shortest_A": 2.25, "within_3.48_A": {"per_nm2": 21.5, "mean_A": 2.86}}}, "atoms_at_the_interface": {"lower RuAl": {"Al": {"atoms": 7, "mean_bader_charge_e": 1.87, "mean_hirshfeld_moment_muB": 0.0}, "Ru": {"atoms": 7, "mean_bader_charge_e": -1.8, "mean_hirshfeld_moment_muB": 0.0}}, "TiN": {"Ti": {"atoms": 10, "mean_bader_charge_e": 1.78, "mean_hirshfeld_moment_muB": 0.0}, "N": {"atoms": 10, "mean_bader_charge_e": -1.72, "mean_hirshfeld_moment_muB": 0.0}}}}, "TiN | upper RuAl": {"spacing_of_the_two_first_layers_A": 2.42, "their_ranges_of_heights_A": [0.68, 0.71], "pairs_of_the_two_materials": {"N-Al": {"shortest_A": 2.42}, "N-Ru": {"shortest_A": 2.12, "within_2.59_A": {"per_nm2": 4.5, "mean_A": 2.16}}, "Ti-Al": {"shortest_A": 2.79, "within_3.19_A": {"per_nm2": 12.4, "mean_A": 2.96}}, "Ti-Ru": {"shortest_A": 2.25, "within_3.48_A": {"per_nm2": 21.5, "mean_A": 2.86}}}, "atoms_at_the_interface": {"TiN": {"Ti": {"atoms": 10, "mean_bader_charge_e": 1.78, "mean_hirshfeld_moment_muB": 0.0}, "N": {"atoms": 10, "mean_bader_charge_e": -1.72, "mean_hirshfeld_moment_muB": 0.0}}, "upper RuAl": {"Ru": {"atoms": 7, "mean_bader_charge_e": -1.8, "mean_hirshfeld_moment_muB": 0.0}, "Al": {"atoms": 7, "mean_bader_charge_e": 1.87, "mean_hirshfeld_moment_muB": 0.0}}}}, "the leads' deeper relaxed planes": {"lower RuAl": {"Al": {"atoms": 14, "mean_bader_charge_e": 2.09, "mean_hirshfeld_moment_muB": 0.0}, "Ru": {"atoms": 14, "mean_bader_charge_e": -2.21, "mean_hirshfeld_moment_muB": -0.01}}, "upper RuAl": {"Ru": {"atoms": 14, "mean_bader_charge_e": -2.21, "mean_hirshfeld_moment_muB": -0.01}, "Al": {"atoms": 14, "mean_bader_charge_e": 2.09, "mean_hirshfeld_moment_muB": 0.0}}}, "net_bader_charge_e_per_nm2": {"lower RuAl": -1.5, "TiN": 2.9, "upper RuAl": -1.5}}, "notes": ["r²SCAN found moments of up to 0.4 μB in the stack, 0.4 μB in the lower half and 0.4 μB in the upper half, counting the slab's far faces. The other methods' single points lost them, so those moments may be an artefact of r²SCAN."], "structure": {"about": "The relaxed slab. Its first 28 atoms and its next 28 are perfect crystal, which the lower and the upper lead continue.", "cell_A": [[4.2232, 0.0, 0.0], [0.0, 20.9744, 0.0], [0.0, 0.0, 46.0]], "atoms_A": [["Al", 2.112, 19.476, 8.605], ["Al", 2.112, 16.48, 8.605], ["Al", 2.112, 13.484, 8.605], ["Al", 2.112, 10.487, 8.605], ["Al", 2.112, 7.491, 8.605], ["Al", 2.112, 4.495, 8.605], ["Al", 2.112, 1.498, 8.605], ["Ru", 0.0, 0.0, 8.605], ["Ru", 0.0, 17.978, 8.605], ["Ru", 0.0, 14.982, 8.605], ["Ru", 0.0, 11.985, 8.605], ["Ru", 0.0, 8.989, 8.605], ["Ru", 0.0, 5.993, 8.605], ["Ru", 0.0, 2.996, 8.605], ["Al", 0.0, 19.476, 6.5], ["Al", 0.0, 16.48, 6.5], ["Al", 0.0, 13.484, 6.5], ["Al", 0.0, 10.487, 6.5], ["Al", 0.0, 7.491, 6.5], ["Al", 0.0, 4.495, 6.5], ["Al", 0.0, 1.498, 6.5], ["Ru", 2.112, 0.0, 6.5], ["Ru", 2.112, 17.978, 6.5], ["Ru", 2.112, 14.982, 6.5], ["Ru", 2.112, 11.985, 6.5], ["Ru", 2.112, 8.989, 6.5], ["Ru", 2.112, 5.993, 6.5], ["Ru", 2.112, 2.996, 6.5], ["Ru", -0.001, 11.675, 36.807], ["Ru", -0.001, 14.671, 36.807], ["Ru", -0.001, 17.668, 36.807], ["Ru", -0.001, 20.664, 36.807], ["Ru", -0.001, 2.686, 36.807], ["Ru", -0.001, 5.682, 36.807], ["Ru", -0.001, 8.679, 36.807], ["Al", 2.11, 13.173, 36.807], ["Al", 2.11, 16.169, 36.807], ["Al", 2.11, 19.166, 36.807], ["Al", 2.11, 1.188, 36.807], ["Al", 2.11, 4.184, 36.807], ["Al", 2.11, 7.18, 36.807], ["Al", 2.11, 10.177, 36.807], ["Ru", 2.11, 11.675, 38.912], ["Ru", 2.11, 14.671, 38.912], ["Ru", 2.11, 17.668, 38.912], ["Ru", 2.11, 20.664, 38.912], ["Ru", 2.11, 2.686, 38.912], ["Ru", 2.11, 5.682, 38.912], ["Ru", 2.11, 8.679, 38.912], ["Al", -0.001, 13.173, 38.912], ["Al", -0.001, 16.169, 38.912], ["Al", -0.001, 19.166, 38.912], ["Al", -0.001, 1.188, 38.912], ["Al", -0.001, 4.184, 38.912], ["Al", -0.001, 7.18, 38.912], ["Al", -0.001, 10.177, 38.912], ["Al", 0.0, 19.478, 14.607], ["Al", 0.0, 16.587, 14.848], ["Al", 0.0, 13.42, 15.043], ["Al", 0.0, 10.416, 14.681], ["Al", 0.0, 7.553, 14.698], ["Al", 0.0, 4.544, 15.044], ["Al", 0.0, 1.394, 14.849], ["Ru", 2.111, 20.85, 14.817], ["Ru", 2.112, 18.107, 14.819], ["Ru", 2.111, 15.037, 15.3], ["Ru", 2.111, 11.796, 15.206], ["Ru", 2.112, 8.985, 14.658], ["Ru", 2.112, 6.165, 15.23], ["Ru", 2.112, 2.937, 15.312], ["Al", 2.112, 19.476, 12.634], ["Al", 2.111, 16.424, 12.865], ["Al", 2.111, 13.497, 12.94], ["Al", 2.111, 10.598, 12.72], ["Al", 2.112, 7.371, 12.727], ["Al", 2.112, 4.479, 12.945], ["Al", 2.112, 1.555, 12.865], ["Ru", 0.0, 0.05, 12.709], ["Ru", 0.0, 17.929, 12.71], ["Ru", 0.0, 14.957, 12.935], ["Ru", 0.0, 12.034, 12.858], ["Ru", 0.0, 8.982, 12.67], ["Ru", 0.0, 5.94, 12.865], ["Ru", 0.0, 3.019, 12.935], ["Al", 0.0, 19.476, 10.656], ["Al", 0.0, 16.418, 10.695], ["Al", 0.0, 13.504, 10.724], ["Al", 0.0, 10.542, 10.674], ["Al", 0.0, 7.431, 10.674], ["Al", 0.0, 4.474, 10.725], ["Al", 0.0, 1.56, 10.694], ["Ru", 2.111, 0.042, 10.681], ["Ru", 2.112, 17.936, 10.681], ["Ru", 2.112, 14.967, 10.746], ["Ru", 2.112, 12.031, 10.702], ["Ru", 2.112, 8.986, 10.705], ["Ru", 2.111, 5.945, 10.705], ["Ru", 2.111, 3.01, 10.747], ["Ti", 2.112, 17.401, 17.103], ["Ti", 0.0, 15.292, 17.412], ["Ti", 2.112, 13.225, 17.292], ["Ti", 0.0, 11.12, 17.387], ["Ti", 2.112, 8.963, 16.905], ["Ti", 0.0, 6.814, 17.402], ["Ti", 2.112, 4.721, 17.315], ["Ti", 0.0, 2.664, 17.44], ["Ti", 2.112, 0.56, 17.102], ["Ti", 0.0, 19.469, 17.391], ["N", 2.111, 15.307, 17.397], ["N", 0.0, 13.214, 17.452], ["N", 2.112, 11.107, 17.309], ["N", 0.0, 8.964, 17.394], ["N", 2.112, 6.832, 17.335], ["N", 0.0, 4.735, 17.491], ["N", 2.112, 2.646, 17.417], ["N", 0.0, 0.591, 17.472], ["N", 2.112, 19.47, 17.581], ["N", 0.0, 17.365, 17.458], ["Ti", 2.112, 15.308, 19.514], ["Ti", 0.0, 13.177, 19.496], ["Ti", 2.111, 11.039, 19.471], ["Ti", 0.0, 8.968, 19.424], ["Ti", 2.112, 6.897, 19.496], ["Ti", 0.0, 4.768, 19.538], ["Ti", 2.112, 2.643, 19.554], ["Ti", 0.0, 0.57, 19.533], ["Ti", 2.112, 19.467, 19.554], ["Ti", 0.0, 17.385, 19.52], ["N", 2.112, 13.174, 19.466], ["N", 0.0, 11.07, 19.447], ["N", 2.112, 8.969, 19.489], ["N", 0.0, 6.87, 19.474], ["N", 2.112, 4.77, 19.507], ["N", 0.0, 2.667, 19.524], ["N", 2.112, 0.579, 19.565], ["N", 0.0, 19.465, 19.533], ["N", 2.111, 17.375, 19.54], ["N", 0.0, 15.282, 19.494], ["Ti", 2.112, 13.167, 21.635], ["Ti", 0.0, 11.057, 21.575], ["Ti", 2.112, 8.972, 21.662], ["Ti", 0.0, 6.883, 21.624], ["Ti", 2.112, 4.775, 21.686], ["Ti", 0.0, 2.67, 21.652], ["Ti", 2.111, 0.578, 21.733], ["Ti", 0.0, 19.465, 21.689], ["Ti", 2.112, 17.372, 21.707], ["Ti", 0.0, 15.275, 21.628], ["N", 2.112, 11.068, 21.571], ["N", 0.0, 8.971, 21.618], ["N", 2.112, 6.875, 21.604], ["N", 0.0, 4.775, 21.666], ["N", 2.112, 2.677, 21.644], ["N", 0.0, 0.583, 21.696], ["N", 2.112, 19.463, 21.689], ["N", 0.0, 17.367, 21.667], ["N", 2.111, 15.27, 21.6], ["N", 0.0, 13.168, 21.611], ["Ti", 2.112, 11.075, 23.678], ["Ti", 0.0, 8.983, 23.758], ["Ti", 2.111, 6.877, 23.725], ["Ti", 0.0, 4.77, 23.787], ["Ti", 2.112, 2.681, 23.749], ["Ti", 0.0, 0.596, 23.836], ["Ti", 2.112, 19.461, 23.777], ["Ti", 0.0, 17.352, 23.784], ["Ti", 2.112, 15.255, 23.704], ["Ti", 0.0, 13.163, 23.725], ["N", 2.111, 8.976, 23.767], ["N", 0.0, 6.878, 23.744], ["N", 2.112, 4.778, 23.807], ["N", 0.0, 2.682, 23.793], ["N", 2.112, 0.585, 23.841], ["N", 0.0, 19.459, 23.802], ["N", 2.112, 17.358, 23.812], ["N", 0.0, 15.26, 23.745], ["N", 2.112, 13.165, 23.722], ["N", 0.0, 11.07, 23.715], ["Ti", 2.112, 9.01, 25.856], ["Ti", 0.0, 6.885, 25.872], ["Ti", 2.111, 4.756, 25.915], ["Ti", 0.0, 2.686, 25.987], ["Ti", 2.112, 0.615, 25.94], ["Ti", 0.0, 19.45, 25.916], ["Ti", 2.112, 17.319, 25.9], ["Ti", 0.0, 15.244, 25.893], ["Ti", 2.112, 13.161, 25.857], ["Ti", 0.0, 11.083, 25.877], ["N", 2.112, 6.883, 25.903], ["N", 0.0, 4.784, 25.937], ["N", 2.112, 2.685, 25.922], ["N", 0.0, 0.583, 25.964], ["N", 2.112, 19.453, 25.946], ["N", 0.0, 17.345, 25.918], ["N", 2.112, 15.253, 25.87], ["N", 0.0, 13.163, 25.878], ["N", 2.111, 11.074, 25.847], ["N", 0.0, 8.986, 25.886], ["Ti", 2.111, 6.935, 28.096], ["Ti", 0.0, 4.841, 28.009], ["Ti", 2.111, 2.691, 28.507], ["Ti", 0.0, 0.535, 28.024], ["Ti", 2.112, 19.405, 28.12], ["Ti", 0.0, 17.336, 28.001], ["Ti", 2.112, 15.225, 28.317], ["Ti", 0.0, 13.158, 28.016], ["Ti", 2.111, 11.092, 28.304], ["Ti", 0.0, 8.991, 27.97], ["N", 2.111, 4.823, 28.077], ["N", 0.0, 2.69, 28.017], ["N", 2.112, 0.549, 28.101], ["N", 0.0, 19.416, 27.96], ["N", 2.112, 17.322, 28.017], ["N", 0.0, 15.262, 27.954], ["N", 2.112, 13.159, 27.831], ["N", 0.0, 11.062, 27.938], ["N", 2.111, 9.008, 27.992], ["N", 0.0, 6.92, 27.92], ["Ru", 2.111, 11.799, 30.587], ["Ru", 2.111, 14.544, 30.602], ["Ru", 2.111, 17.605, 30.114], ["Ru", 2.112, 20.844, 30.203], ["Ru", 2.111, 2.685, 30.754], ["Ru", 2.11, 5.5, 30.183], ["Ru", 2.111, 8.73, 30.097], ["Al", -0.001, 13.172, 30.804], ["Al", -0.001, 16.061, 30.571], ["Al", 0.0, 19.222, 30.368], ["Al", -0.001, 1.254, 30.727], ["Al", -0.001, 4.117, 30.717], ["Al", -0.001, 7.123, 30.369], ["Al", -0.001, 10.279, 30.556], ["Ru", -0.001, 11.622, 32.699], ["Ru", -0.001, 14.717, 32.706], ["Ru", -0.001, 17.691, 32.48], ["Ru", 0.0, 20.612, 32.552], ["Ru", -0.001, 2.688, 32.741], ["Ru", -0.001, 5.731, 32.547], ["Ru", -0.001, 8.654, 32.473], ["Al", 2.111, 13.167, 32.778], ["Al", 2.111, 16.226, 32.552], ["Al", 2.111, 19.151, 32.472], ["Al", 2.111, 1.073, 32.691], ["Al", 2.111, 4.3, 32.685], ["Al", 2.11, 7.194, 32.466], ["Al", 2.11, 10.12, 32.542], ["Ru", 2.111, 11.631, 34.73], ["Ru", 2.11, 14.711, 34.73], ["Ru", 2.111, 17.682, 34.667], ["Ru", 2.11, 20.617, 34.709], ["Ru", 2.111, 2.687, 34.707], ["Ru", 2.111, 5.729, 34.706], ["Ru", 2.111, 8.664, 34.663], ["Al", -0.001, 13.169, 34.755], ["Al", -0.001, 16.231, 34.718], ["Al", -0.001, 19.145, 34.688], ["Al", -0.001, 1.131, 34.738], ["Al", -0.001, 4.242, 34.738], ["Al", -0.001, 7.201, 34.685], ["Al", -0.001, 10.114, 34.716]]}, "run_times": ["r²SCAN relaxation of a bulk crystal, in our DFT code (2 atoms): 8 s on 16 vCPUs (AMD EPYC).", "r²SCAN relaxation of a bulk crystal, in our DFT code (2 atoms): 6 s on 8 vCPUs (AMD EPYC).", "r²SCAN relaxation of the bulk crystals on their common plane lattice, in our DFT code (2 atoms): 69 s on 16 vCPUs (AMD EPYC).", "search for the stack's forms with the learned potentials PET-MAD-XS and PET-MAD, 2 runs (260 atoms): 777 to 1,047 s each on 16 vCPUs (Intel Xeon).", "r²SCAN relaxation of the stack, in our DFT code, 7 runs (258 to 260 atoms): 34 to 71 s each on one H100.", "r²SCAN single point of a strained bulk crystal, in our DFT code (2 atoms): 44 s on 16 vCPUs (Intel Xeon).", "r²SCAN single point, in our DFT code, 3 runs (190 to 260 atoms): 150 to 249 s each on one H100.", "r²SCAN relaxation of one of the parted halves, in our DFT code (190 atoms): 40 s on one H100.", "PBEsol relaxation of a bulk crystal, in our DFT code (2 atoms): 12 s on 16 vCPUs (AMD EPYC).", "PBEsol single point, in our DFT code, 2 runs (190 to 260 atoms): 36 to 49 s each on one H100.", "RPBE relaxation of a bulk crystal, in our DFT code (2 atoms): 10 s on 16 vCPUs (AMD EPYC).", "RPBE single point, in our DFT code, 2 runs (190 to 260 atoms): 43 to 53 s each on one H100.", "r²SCAN relaxation of one of the parted halves, in our DFT code, 2 runs (70 atoms): 326 to 395 s each on 16 vCPUs (Intel Xeon).", "r²SCAN single point, in our DFT code, 2 runs (70 atoms): 1,047 to 2,137 s each on 16 vCPUs (AMD EPYC, Intel Xeon).", "PBEsol single point, in our DFT code (70 atoms): 216 s on 16 vCPUs (AMD EPYC).", "RPBE single point, in our DFT code (70 atoms): 466 s on 16 vCPUs (AMD EPYC).", "r²SCAN transmission in our DFT code, 2 runs (400 atoms): 247 to 258 s each on one H100.", "PBEsol transmission in our DFT code (400 atoms): 234 s on one H100.", "LAK transmission in our DFT code (400 atoms): 254 s on one H100."]}